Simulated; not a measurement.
{"formula": "Zr2BeAs", "space_group": "P2_1/m", "property": "optical response and colour of a metal", "method": {"name": "r²SCAN", "program": "dft", "known_error": "In our tests on 21 metals, its reflectance near 633 nm missed the measured one by 4 percentage points in the median, but by 19 to 28 in copper, TiN and AuAl₂, and in an earlier test by 38 in VN."}, "notes": ["The spectrum is that of independent particles, without local fields or spin–orbit coupling. The free electrons' damping isn't calculated, but taken as 0.1 eV. The transitions between bands are smeared by 0.1 eV, and their lifetimes, which would smooth peaks and dips, are left out.", "A reflectance is a flat surface's at normal incidence, and the colour is that of its mirror reflection in daylight. They and ε are means over polarisations. The film is free-standing and has that mean ε, and the sunlight is AM1.5G. The sphere is far smaller than the wavelength, and a value for a range is a mean over photon energy.", "The lowest plasmon is taken as the first energy at which ε₁ rises through zero with an ε₂ under 2, or under 5 if that zero is sharp. The strongest peak of energy loss can lie far higher. Over 8 eV ε₁ often grazes zero, so the plasmon can be many eV wide, and another zero could have counted. Its energy hasn't been tested against measurement."], "structure": {"cell": {"a": 5.29, "b": 3.63, "c": 7.545, "beta": 110.05}, "sites": [["Zr", "2e", 0.2149, 0.25, 0.4231], ["Zr", "2e", 0.7284, 0.25, 0.9301], ["Be", "2e", 0.1345, 0.25, 0.7865], ["As", "2e", 0.6466, 0.25, 0.2839]], "relaxed_in": "r²SCAN", "starting_structure": "a calculated one from the Open Quantum Materials Database"}, "values": {"unscreened_plasma_energy_of_free_electrons_eV": 3.76, "least_unscreened_plasma_energy_over_polarisations_eV": 2.67, "polarisation_of_plasmon_and_onset": "in the direction in which the crystal conducts best", "lowest_plasmon_eV": 18.41, "interband_onset_eV": null, "reflectance_percent": {"450 nm": 42, "550 nm": 44, "633 nm": 46, "650 nm": 47}, "permittivity_at_633_nm": {"ε1": 4.5, "ε2": 16}, "interband_ε2": {"0.5 eV": 28, "0.75 eV": 20, "1 eV": 18, "1.25 eV": 18, "1.5 eV": 20, "2 eV": 16, "3 eV": 14, "5 eV": 9.4}, "colour_CIELAB": {"L*": 72, "a*": 1, "b*": 2, "C*": 2}, "sunlight_absorbed_by_an_opaque_piece_percent": 50, "daylight_through_a_10_nm_film_percent": 29, "width_of_hyperbolic_range_eV": 0.0, "absorption_of_a_small_sphere_in_water_um2_per_um3": {"400 to 700 nm": 13, "700 to 1350 nm": 6.3}, "mean_interband_ε2_from_800_to_2500_nm": 20}, "ground_state": {"method": "r²SCAN", "program": "dft", "energy_above_hull_meV_per_atom": 0, "magnetic_order": "none"}, "notes_on_the_results": {"notes": ["The free electrons' plasma energy is 3.76 eV (4.9 along b, 3.3 at 16° from a and 2.7 at 36° from c). The plasmon is given for light polarised in the direction in which the crystal conducts best. That polarisation's ε₁ first rises through zero at 1.24 eV, but with an ε₂ of 14 that is too damped to count as a plasmon. The lowest zero that is sharp, or has little loss, is the plasmon at 18.41 eV.", "Up to 8 eV, the mean ε₂ of the transitions between bands has a local peak of 9.5 at 7.2 eV. For light polarised in the direction in which the crystal conducts best, the ε₂ of the transitions between bands is already over 1 at 0.3 eV, the lowest energy that is looked at, so no onset is given. A clear window, in which it stays under 1 just above the plasmon, is looked for only where the plasmon lies under 5 eV.", "At 633 nm, depending on the polarisation, the reflectance runs from 41 to 50%, a contrast of 9 points.", "The absorption of a small sphere of it in water has no strong, clear peak between 0.5 and 5 eV, but rises to 51 μm² per μm³ by 5 eV. The sphere's plasmon needs ε₁ near −3.5 and a small ε₂.", "From 4.20 eV to 7.21 eV, ε₁ is negative for one polarisation and positive for another, and that is the widest of several such stretches. But to count as hyperbolic it has to be larger in size than ε₂ in both, and no such range is 0.05 eV wide. Within that stretch it comes nearest at 4.56 eV, where ε is −2.9 + 12i at 44° from c and 3.0 + 12i along b."]}, "run_times": {"this_property": ["r²SCAN single point with independent-particle optics (8 atoms, 420 k-points, 210-point k-mesh for the optics, 103 bands, k·p interpolation between the k-points): 85 s on 4 vCPUs (Intel Xeon)."]}}